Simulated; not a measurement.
{"formula": "Ho7PtI12", "space_group": "R-3", "property": "Bader charges", "method": {"name": "r²SCAN+rVV10, with Bader's analysis of the density", "program": "our DFT code", "known_error": "In our tests on ten compounds of lanthanides with 4f in the core, our DFT code's charge on the lanthanide was 0.03 to 0.08 e higher than VASP's, and no other element's differed by more."}, "notes": ["A Bader charge is not an oxidation state: in a salt it's usually smaller, and in an alloy it also counts how the atoms share the space.", "Our own script averages the atoms' charges, and gives any maximum of the density on a bond between two like atoms of a non-metal or metalloid to those atoms.", "The values leave out spin–orbit coupling.", "The remaining notes are on the crystal's structure and ground state.", "Ho is calculated as trivalent, with its 4f electrons held in the core, so their moment and levels are left out. Its PAW file is pslibrary's, regenerated with an added f projector that was set by agreement with VASP.", "The ground state's values with spin–orbit coupling are our DFT code's without it, plus the changes that VASP finds in r²SCAN, since our DFT code can't add it with our PAW files that hold 4f electrons in the core.", "r²SCAN+rVV10 can choose the wrong magnetic order, or give one to a crystal that really has none."], "caution": "The crystal's structure or ground state is in some doubt; see the notes after the results.", "structure": {"cell": {"a": 15.391, "c": 10.447}, "sites": [["Ho", "3a", 0, 0, 0], ["Ho", "18f", 0.0446, 0.1593, 0.3516], ["Pt", "3b", 0, 0, 0.5], ["I", "18f", 0.0184, 0.5865, 0.161], ["I", "18f", 0.0524, 0.1858, 0.8417]], "relaxed_in": "r²SCAN+rVV10", "starting_structure": "a calculated one from the Materials Project"}, "values": {"mean_charges_e": {"Ho": 1.68, "Pt": -3.22, "I": -0.71}, "mean_basin_volumes_Å3": {"Ho": 17.7, "Pt": 38.0, "I": 45.9}}, "ground_state": {"method": "r²SCAN+rVV10", "program": "our DFT code", "energy_above_hull_meV_per_atom": 7, "magnetic_order_without_4f_moments": "antiferromagnetic"}, "notes_on_the_results": {"notes": ["The remaining notes are on the crystal's structure and ground state.", "The spins lie 9.5 Å or more apart and hardly couple, so they would be paramagnetic at all but the lowest temperatures.", "The ground state's band edges weren't searched for again with spin–orbit coupling, so its gap with that may be too wide.", "In r²SCAN+rVV10, a gap as narrow as this crystal's is often half the real one, or less."]}, "run_times": {"this_property": ["Our DFT code, r²SCAN+rVV10 single point with Bader charges (40 atoms, 32 k-points, spin-polarised): 7.5 min on 16 vCPUs (AMD EPYC)."]}}